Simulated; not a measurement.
{"property": "binding energies and charge levels of a defect pair", "host": "β-Ga₂O₃", "formula": "Ga2O3", "space_group": "C2/m", "defect": "Ca on a site of Ga next to Li on a site of Ga", "symbol": "Ca_Ga–Li_Ga", "method": "The defects' values and the gaps are calculated by DFT, and not measured. The main ones are the hybrid HSE06's, with PBE0's and r²SCAN's beside them where those were obtained. The program is the DFT code (and for some runs version 0.2.0), a plane-wave PAW code, at 420 eV, with one mean-value k-point in each supercell. In every functional the cell is held at r²SCAN's lattice, and the host's sites and the distances between them are r²SCAN's. At each charge r²SCAN relaxed many starts in the small cell (sites, bonds made or broken, spins and random moves), and the best of those in the main cell. HSE06 then relaxed the best few at the charges that might be stable, with further starts where a carrier might settle on one atom. PBE0, whose gap is wider, relaxed HSE06's lowest states again. Charged cells have Kumagai and Oba's correction (Phys. Rev. B 89, 195205), by our own code, with the static permittivity. Band edges are the perfect crystal's in the same functional, a hybrid's from a coarse mesh plus r²SCAN's change to a fine one, and they aren't shifted to the measured gap. As a check of the size, r²SCAN's lowest structures were relaxed again in the large cell. There is no spin–orbit coupling, dispersion term or vibrational energy. Each run's spin is collinear and fixed. Open shells with no net spin were tried only on dangling bonds in a covalent crystal, or where some moments had turned over by themselves. Holes on separate anions were mostly tried only with parallel spins, so their net spin is undecided.", "known_error": "Against 60 measured levels of pairs, most of them in Si and none a deep one in an oxide, this method's HSE06 missed by 0.09 eV on average and by at most 0.42, so close levels or spins may be in the wrong order, and 14 of the 60 came out metastable or at or beyond a band's edge. Against 18 measured binding energies HSE06 missed by 0.21 eV on average and by at most 0.74, nearly always binding too strongly. Other functionals' values weren't checked against measurements. Levels in wide-gap oxides and nitrides are probably less sure, since they move with the share of exact exchange. The large cell moved about 95% of r²SCAN's levels and bindings by 0.09 eV or less, though it tends to move a layered host's further. Searching 61 defects again, with three times the random moves, found a lower state in HSE06 for 5 of them, by 0.2 to 0.5 eV, and at 7 of 183 stable charges.", "definitions": "The two parts are nearest neighbours of their kinds of site, and an interstitial lies beside its partner or on an atom beside it. A binding energy is the separate parts' energy less the pair's, so it's positive where they attract. At a fixed charge the parts share it in the cheapest way that their counted states allow, which may leave a hole (h⁺) or an electron (e⁻) to the crystal. At a given Fermi level each has its own stable charge, and electrons come and go at that level. A neutral defect is the lowest of its neutral state and its charged ones with their carriers given to the crystal, at the band's edge or self-trapped. Each charge has the lowest sites, shape and spin that were found for it, so a level may join states on unlike sites. Levels are thermodynamic. Stable charges, structures and unlabelled values are HSE06's. A level at or just beyond an edge is of a localised state, and may lie inside the real gap, above all where HSE06's is too narrow. Another functional's values are for the same charges, from its own valence band, and may lie outside its own gap. They're left out where no such state was obtained in it, or its lowest isn't counted. A state isn't counted if a carrier has over 30% of its weight spread on the far half of the atoms, so shallow, hydrogen-like levels are missing, and such a donor or acceptor shows as charged across the gap. Nor is one in which the host breaks down at an extreme charge, by joining its anions with more holes than the parts bring or by further atoms leaving their sites, though most that have a milder charge's shape do count, as do most pairs with v_O at +2. Such states weren't searched in full. A state's energy is its cell's less the perfect cell's, with its electrons exchanged at the valence band's top and no reservoir for its atoms. Its nearest atoms are in Å from its middle. An atom's moment is the spin in its share of the cell, which can be a neighbour's dangling bond's. A small v is a vacancy.", "notes_with_values_in_HSE06_unless_they_name_another_method": ["Some of these results are doubtful; see the notes after them."], "band_gap_eV": {"HSE06": 4.18, "PBE0": 4.9, "r2SCAN": 3.03}, "binding_energies": {"at_fixed_charge": [{"reaction": "Ca_Ga(0) + Li_Ga(+1) → Ca_Ga–Li_Ga(+1)", "binding_eV": {"HSE06": 1.59, "PBE0": 1.58, "r2SCAN": 1.01, "r2SCAN_in_the_large_cell": 0.99}}, {"reaction": "Ca_Ga(-1) + Li_Ga(+1) → Ca_Ga–Li_Ga(0)", "binding_eV": {"HSE06": 1.56, "PBE0": 1.55, "r2SCAN": 1.1, "r2SCAN_in_the_large_cell": 1.07}}, {"reaction": "Ca_Ga(-1) + Li_Ga(0) → Ca_Ga–Li_Ga(-1)", "binding_eV": {"HSE06": 0.96, "PBE0": 0.95, "r2SCAN": 0.61, "r2SCAN_in_the_large_cell": 0.6}}, {"reaction": "Ca_Ga(-1) + Li_Ga(-1) → Ca_Ga–Li_Ga(-2)", "binding_eV": {"HSE06": 0.11, "PBE0": 0.11, "r2SCAN": 0.07, "r2SCAN_in_the_large_cell": 0.05}}, {"reaction": "Ca_Ga(-1) + Li_Ga(-2) → Ca_Ga–Li_Ga(-3)", "binding_eV": {"HSE06": -0.88, "PBE0": -0.88, "r2SCAN": -0.87, "r2SCAN_in_the_large_cell": -0.87}}], "by_fermi_level_in_HSE06": [{"fermi_level": "the host's own trapped hole's", "reaction": "Ca_Ga(+1) + Li_Ga(+1) + e⁻ → Ca_Ga–Li_Ga(+1)", "doubt": "Undecided, since in HSE06 it would move by -0.8 eV with the rearranged states that aren't counted.", "binding_eV": {"HSE06": 1.38}}, {"fermi_level": "mid-gap", "reaction": "Ca_Ga(-1) + Li_Ga(-2) → Ca_Ga–Li_Ga(-1) + 2 e⁻", "binding_eV": {"HSE06": -0.27}}, {"fermi_level": "the conduction band's bottom", "reaction": "Ca_Ga(-1) + Li_Ga(-2) → Ca_Ga–Li_Ga(-3)", "binding_eV": {"HSE06": -0.88}}], "between_neutral_defects_in_HSE06": {"binding_eV": {"HSE06": 1.84}, "with_their_carriers_in_the_crystal": []}, "further_apart_in_r2SCAN": {"charge": -3, "about": "Some pairings beyond nearest neighbours, on the nearest pair's kinds of site, each relaxed once at its spin, with no search. A negative energy means that it's bound more strongly.", "pairings": [{"sites_apart_Å": 4.47, "energy_above_the_nearest_pair_eV": {"r2SCAN": -0.09}}]}}, "stable_charges_in_HSE06": [1, 0, -1, -2, -3], "charge_transition_levels": [{"transition": "(+1/0)", "above_valence_band_eV": {"HSE06": 0.79, "PBE0": 1.18, "r2SCAN": 0.11, "r2SCAN_in_the_large_cell": 0.14}, "below_conduction_band_in_HSE06_eV": 3.39}, {"transition": "(0/-1)", "above_valence_band_eV": {"HSE06": 1.65, "PBE0": 2.03, "r2SCAN": 0.74, "r2SCAN_in_the_large_cell": 0.72}, "below_conduction_band_in_HSE06_eV": 2.54}, {"transition": "(-1/-2)", "above_valence_band_eV": {"HSE06": 2.2, "PBE0": 2.58, "r2SCAN": 1.15, "r2SCAN_in_the_large_cell": 1.17}, "below_conduction_band_in_HSE06_eV": 1.99}, {"transition": "(-2/-3)", "above_valence_band_eV": {"HSE06": 2.6, "PBE0": 2.99, "r2SCAN": 1.78, "r2SCAN_in_the_large_cell": 1.76}, "below_conduction_band_in_HSE06_eV": 1.59}], "parts_alone": {"Ca_Ga": {"stable_charges_in_HSE06": [1, 0, -1], "charge_transition_levels": [{"transition": "(+1/0)", "above_valence_band_eV": {"HSE06": 0.45, "PBE0": 0.83, "r2SCAN": -0.67, "r2SCAN_in_the_large_cell": -0.66}, "below_conduction_band_in_HSE06_eV": 3.74}, {"transition": "(0/-1)", "above_valence_band_eV": {"HSE06": 0.77, "PBE0": 1.15, "r2SCAN": 0.2, "r2SCAN_in_the_large_cell": 0.21}, "below_conduction_band_in_HSE06_eV": 3.42}]}, "Li_Ga": {"stable_charges_in_HSE06": [1, 0, -1, -2], "charge_transition_levels": [{"transition": "(+1/0)", "above_valence_band_eV": {"HSE06": 1.05, "PBE0": 1.44, "r2SCAN": 0.24, "r2SCAN_in_the_large_cell": 0.26}, "below_conduction_band_in_HSE06_eV": 3.13}, {"transition": "(0/-1)", "above_valence_band_eV": {"HSE06": 1.34, "PBE0": 1.73, "r2SCAN": 0.61, "r2SCAN_in_the_large_cell": 0.62}, "below_conduction_band_in_HSE06_eV": 2.84}, {"transition": "(-1/-2)", "above_valence_band_eV": {"HSE06": 1.61, "PBE0": 2.0, "r2SCAN": 0.84, "r2SCAN_in_the_large_cell": 0.84}, "below_conduction_band_in_HSE06_eV": 2.57}]}}, "states": [{"method": "HSE06", "charge": 1, "stable_for_fermi_levels_eV": [0.0, 0.79], "net_spin_μB": 2, "structure": "One Li lies between the sites, with 4 O at 1.77 to 2.21 Å and 1 Ga at 2.59 Å. One Ca lies on a 6-fold site of Ga, with 6 O at 2.16 to 2.47 Å. A 4-fold site of Ga is empty, 1.12 Å from the Li and 3.07 Å from the Ca. Those two atoms are 4.04 Å apart. Of the host's other atoms, these have drawn together: O–O from 2.95 to 1.29 Å. Of the host's other atoms, these have drawn apart: Ga–O from 1.94 to 2.99 Å. Its largest moments, in μB, are 0.80 on O, 0.54 on O, 0.42 on O and 0.11 on O.", "energy_eV": {"HSE06": 5547.681}, "of_which_Kumagai_Oba_correction_eV": 0.081, "nearest_atoms": ["Li -0.23 -0.40 -1.62", "Ca 0.20 0.92 2.16", "O -0.30 -1.72 -0.29", "O 0.18 -1.08 0.73", "O 1.50 -0.51 -1.98", "O -1.01 1.11 -0.87", "O -1.93 0.99 1.81", "O 0.60 2.76 1.09", "O -0.44 0.94 -3.36", "O 2.21 0.96 3.15", "O 0.01 -0.69 3.81", "O 0.01 2.62 3.80", "O -0.42 -1.99 -3.37", "Ga -1.44 -0.54 -3.91", "O -2.72 -0.56 -2.54"]}, {"method": "HSE06", "charge": 0, "stable_for_fermi_levels_eV": [0.79, 1.65], "net_spin_μB": 1, "structure": "One Li lies between the sites, with 4 O at 1.77 to 2.29 Å. One Ca lies 0.37 Å from a 6-fold site of Ga, with 6 O at 2.15 to 2.44 Å. A 4-fold site of Ga is empty, 1.06 Å from the Li and 2.95 Å from the Ca. Those two atoms are 3.76 Å apart. Of the host's other atoms, these have drawn together: O–O from 2.95 to 1.29 Å. Of the host's other atoms, these have drawn apart: Ga–O from 1.94 to 2.98 Å. Its largest moments, in μB, are 0.53 on O and 0.43 on O.", "energy_eV": {"HSE06": 5548.475}, "of_which_Kumagai_Oba_correction_eV": 0, "nearest_atoms": ["Li -0.22 -0.29 -1.51", "Ca 0.17 0.87 2.04", "O -0.27 -1.78 -0.29", "O 0.22 -1.19 0.75", "O -1.01 1.05 -0.67", "O 1.50 -0.57 -1.98", "O -1.98 0.93 2.06", "O 0.65 2.75 1.08", "O 2.17 0.89 3.13", "O -0.38 0.87 -3.48", "O 0.01 -0.74 3.79", "O 0.01 2.55 3.80", "O -0.40 -2.09 -3.40", "O -2.67 -0.64 -2.52", "Ga -1.40 -0.61 -3.90"], "next_state_found": {"method": "HSE06", "higher_by_eV": {"HSE06": 0.53}, "net_spin_μB": 1, "structure": "One Li lies 0.43 Å from a 4-fold site of Ga, with 4 O at 1.75 to 1.87 Å. One Ca lies 0.32 Å from a 6-fold site of Ga, with 6 O at 2.15 to 2.45 Å. Those two atoms are 3.30 Å apart. Of the host's other atoms, these have drawn together: O–O from 2.95 to 1.46 Å. Of the host's other atoms, these have drawn apart: Ga–O from 1.94 to 2.56 Å. Its largest moments, in μB, are 0.79 on O."}}, {"method": "HSE06", "charge": -1, "stable_for_fermi_levels_eV": [1.65, 2.2], "net_spin_μB": 0, "structure": "One Li lies 0.48 Å from a 4-fold site of Ga, with 4 O at 1.79 to 1.93 Å. One Ca lies 0.43 Å from a 6-fold site of Ga, with 6 O at 2.16 to 2.52 Å. Those two atoms are 3.20 Å apart. Of the host's other atoms, these have drawn together: O–O from 2.95 to 1.46 Å. Of the host's other atoms, these have drawn apart: Ga–O from 1.94 to 2.56 Å.", "energy_eV": {"HSE06": 5550.121}, "of_which_Kumagai_Oba_correction_eV": 0.212, "nearest_atoms": ["Li -0.07 -0.60 -1.48", "Ca 0.07 0.60 1.48", "O 1.40 -0.78 -2.48", "O -1.09 0.84 -1.22", "O -0.72 -2.15 -0.77", "O 0.02 -1.43 0.26", "O -2.08 0.72 1.55", "O 0.54 2.53 0.57", "O 2.06 0.69 2.61", "O -0.10 -0.96 3.27", "O -0.09 2.35 3.29"], "next_state_found": {"method": "HSE06", "higher_by_eV": {"HSE06": 0.47}, "net_spin_μB": 0, "structure": "One Ca lies 0.54 Å from a 4-fold site of Ga, with 5 O at 2.10 to 2.83 Å. One Li lies 0.31 Å from a 6-fold site of Ga, with 6 O at 1.88 to 2.37 Å. Those two atoms are 2.97 Å apart. Of the host's other atoms, these have drawn together: O–O from 2.85 to 1.44 Å."}}, {"method": "HSE06", "charge": -2, "stable_for_fermi_levels_eV": [2.2, 2.6], "net_spin_μB": 1, "structure": "One Ca lies on a 6-fold site of Ga, with 6 O at 2.15 to 2.36 Å. One Li lies on a 4-fold site of Ga, with 4 O at 1.84 to 1.95 Å. Those two atoms are 3.35 Å apart. Its largest moments, in μB, are 0.90 on O.", "energy_eV": {"HSE06": 5552.318}, "of_which_Kumagai_Oba_correction_eV": 0.712, "nearest_atoms": ["Ca 0.08 -0.75 1.49", "Li -0.08 0.75 -1.49", "O -1.09 2.29 -1.53", "O -1.06 -0.82 -1.41", "O 1.40 0.75 -2.62", "O 0.45 1.17 0.34", "O -2.07 -0.77 1.35", "O 0.57 -2.58 0.40", "O 2.13 -0.75 2.47", "O -0.05 0.92 3.16", "O -0.04 -2.43 3.15"], "next_state_found": {"method": "HSE06", "higher_by_eV": {"HSE06": 0.23}, "net_spin_μB": 1, "structure": "One Ca lies on a 6-fold site of Ga, with 6 O at 2.19 to 2.33 Å. One Li lies on a 4-fold site of Ga, with 4 O at 1.86 to 1.90 Å. Those two atoms are 3.49 Å apart. Its largest moments, in μB, are 0.87 on O."}}, {"method": "HSE06", "charge": -3, "stable_for_fermi_levels_eV": [2.6, 4.18], "net_spin_μB": 0, "structure": "One Ca lies on a 6-fold site of Ga, with 6 O at 2.19 to 2.36 Å. One Li lies on a 4-fold site of Ga, with 4 O at 1.86 to 1.95 Å. Those two atoms are 3.18 Å apart.", "energy_eV": {"HSE06": 5554.913}, "of_which_Kumagai_Oba_correction_eV": 1.556, "nearest_atoms": ["Ca -1.58 0.00 0.20", "Li 1.58 0.00 -0.20", "O 2.56 -1.55 0.04", "O 2.57 1.56 0.04", "O 0.34 -0.01 1.27", "O 0.99 0.01 -2.06", "O -1.29 -1.83 -0.96", "O -1.29 1.82 -0.97", "O -3.78 0.00 -0.03", "O -1.87 1.70 1.80", "O -1.87 -1.71 1.80"], "next_state_found": {"method": "HSE06", "higher_by_eV": {"HSE06": 0.05}, "net_spin_μB": 0, "structure": "One Ca lies on a 6-fold site of Ga, with 6 O at 2.19 to 2.33 Å. One Li lies on a 6-fold site of Ga, with 6 O at 2.00 to 2.35 Å. Those two atoms are 3.13 Å apart."}}], "search": {"charges_tried": [-5, -4, -3, -2, -1, 0, 1, 2], "r2SCAN_relaxations_in_the_small_cell": 444, "r2SCAN_relaxations_in_the_main_cell": 49, "HSE06_relaxations": 40}, "host_crystal": {"lattice": "relaxed in r²SCAN", "primitive_cell_Å": ["0.0000 3.0389 0.0000", "-1.3883 0.0000 5.6397", "6.1273 -1.5195 0.0024"], "atoms_Å": ["Ga 0.7000 0.0000 1.6630", "Ga 4.0390 1.5195 3.9792", "Ga 3.9246 0.0000 1.0480", "Ga 0.8144 1.5195 4.5941", "O 1.1667 0.0000 3.4363", "O 3.5723 1.5195 2.2059", "O 2.0360 0.0000 0.3591", "O 2.7030 1.5195 5.2830", "O 5.0319 0.0000 4.2674", "O -0.2929 1.5195 1.3748"], "static_permittivity_in_r2SCAN_xx_yy_zz": [10.2, 10.4, 12.2], "supercells": {"small": {"atoms": 80, "nearest_image_Å": 9.5}, "main": {"atoms": 170, "nearest_image_Å": 12.6, "matrix": [[-2, -2, -1], [-4, 1, 0], [1, -1, -2]], "k_point": [0.23, -0.188, -0.083]}, "large": {"atoms": 340, "nearest_image_Å": 16.3}}}, "notes_on_the_results": {"notes_with_values_in_HSE06_unless_they_name_another_method": ["Ca_Ga–Li_Ga(+1) has more bonds between the host's anions than at -3, so its further holes may be held by the rearranged host as much as by the defect.", "Li_Ga(+1) has another spin within 0.1 eV, so its spin is undecided.", "Li_Ga(+2) has a state in which atoms of the host have joined or left their sites to take the further holes, which isn't counted. It would lie under the less positive charges for a Fermi level below 1.05 eV.", "In HSE06 the host traps a hole by itself, 0.24 eV from the band's edge, so a further one that a defect holds no more than 0.05 eV deeper isn't counted."]}, "run_times": ["search of many r²SCAN relaxations, four at a time, in the small cell, 11 runs (80 atoms): 434 to 2,836 s each on 16 vCPUs (AMD EPYC).", "r²SCAN relaxation, in the main cell, 51 runs: 52 to 545 s each on 8 vCPUs (AMD EPYC, Intel Xeon).", "HSE06 band edges, in the primitive cell (10 atoms): 16 s on 32 vCPUs (AMD EPYC).", "r²SCAN band edges, in the primitive cell, 2 runs (10 atoms): 4 to 44 s each on 32 vCPUs (AMD EPYC).", "HSE06 relaxation, in the main cell, 41 runs: 7 to 24 s each on one H100.", "r²SCAN relaxation, in the large cell: 58 s on 32 vCPUs (AMD EPYC).", "r²SCAN relaxation, in the large cell, 6 runs: 7 to 14 s each on one H100.", "PBE0 relaxation, in the main cell, 7 runs: 6 to 12 s each on one H100.", "PBE0 band edges, in the primitive cell (10 atoms): 13 s on 32 vCPUs (AMD EPYC)."]}